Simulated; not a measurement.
{"material": "Pm-3m NbIr₃(100) on Fm-3m Au(100)", "family": "joints between two conductors", "design": {"substrate": "Au", "film": "NbIr3", "fit": 1}, "method": "One abrupt interface between two stoichiometric slabs in vacuum, at 0 K, with the film strained to the substrate. Indices are on the axes of each space group's standard setting. Each crystal was relaxed beforehand in r²SCAN+rVV10 in VASP. The learned potential PET-MAD ranked its faces and endings, and with D3 chose the arrangement, and but for magnetic metals and some other magnets set the film's thinning and inner displacements and each slab's far face, which DFT holds as they are. r²SCAN+rVV10 in our DFT code (PAW, 480 eV, dipole correction) relaxed up to 6 Å on each side of the interface, and the same atoms of each slab alone, for up to three pairs of endings. The values are those of the pair with the highest work of separation less the cost of its two cuts, which is the potential's less what the bare slabs gain in DFT.", "check_against_measurements": {"summary": "The works were compared with published values for 30 pairs. The 6 pairs of solid elements, whose values rest on estimated surface energies, were 0.27 J/m² off (root mean square), but the 24 of a metal on a carbide, nitride or boride, mostly measured as liquid drops and then raised by 28% (the median by which the solid metals' calculated surface energies exceed their liquids' measured surface tensions), were 1.3 J/m² too high on average, and their differences hardly beat predicting none (1.15 against 1.26 J/m²). The work functions of 41 faces, nearly all of elements, were 0.31 eV off, and 0.11 eV too low on average. Works between other compounds, and the distance, are unchecked. About a fifth of the library was added after this comparison: most of its magnets, ordered alloys and semimetals, every crystal of over 24 atoms, and those with Pr, Nd or a noble gas.", "properties": {"work of separation": {"bar": "missed, with an error in a change of 1.18 J/m², against a bar of 0.45 and 1.44 for predicting no change", "least_change_taken_as_resolved": "1.45 J/m²"}, "contact potential": {"bar": "missed, with an error in a change of 0.41 eV, against a bar of 0.30 and 0.82 for predicting no change", "least_change_taken_as_resolved": "0.45 eV"}}}, "warnings": ["Nothing tests how far the two crystals would react in time, or whether this interface could be grown. Other faces, endings or oxygen contents can give very different values."], "substrate": {"formula": "Au", "space_group": "Fm-3m", "lattice_lengths_A": [4.112, 4.112, 4.112], "face": "(100)", "cells_in_the_ending": 1, "outer_planes_before_relaxing": "Au, Au at 2.1 Å", "bare_work_function_eV": 5.13}, "film": {"formula": "NbIr3", "space_group": "Pm-3m", "lattice_lengths_A": [3.888, 3.888, 3.888], "face": "(100)", "cells_in_the_ending": 1, "outer_planes_before_relaxing": "NbIr, Ir₂ at 1.9 Å", "on_the_relaxed_bare_face": "each element's outermost atom lies at a depth of 0.0 Å for Nb and 0.1 Å for Ir", "note": "The lattice lengths are the unstrained crystal's, and the bare levels the strained film's.", "bare_work_function_eV": 5.04}, "fit": "5 cells of NbIr₃(100) on 9 of Au(100), with [02-1] along [011], in 76.1 Å² and 114 atoms; the film is strained by +0.3% and +0.3% in the plane and −0.1% along its normal", "values": {"work_of_separation_J_per_m2": 4.03, "shortest_distance_across_A": 2.72, "contact_potential_eV": -0.09}, "standard_errors": {}, "definitions": {"work_of_separation_J_per_m2": "The energy to part the interface into two relaxed slabs, with the film still strained.", "shortest_distance_across_A": "The shortest distance between an atom of the substrate and one of the film.", "contact_potential_eV": "The film's work function less the substrate's, on the bare faces that join."}, "search": ["the learned potential PET-MAD, with D3's dispersion, relaxed 32 placings of 2 pairs of endings, and has a work of separation of 4.21 J/m² for this one", "NbIr₃ ends, before relaxing and in one cell of its face, in NbIr, Ir₂ at 1.9 Å"], "other_endings": ["in the same DFT with NbIr₃ ending in Ir₂, NbIr at 1.9 Å, which ranks 0.50 J/m² behind: contact potential −0.09 eV and work of separation 3.56 J/m², with a bare work function of 5.04 eV for NbIr₃ and Ir–Au nearest across (its joined cell's furthest atom, of Au, moved 1.03 Å)"], "bonding": "shortest distance across 2.72 Å (Ir–Au, the film's atom first); contacts within 1.17 times their covalent radii and 0.7 Å of both atoms' shortest: Ir–Au 23.7 per nm² at 2.72–3.11 Å, Nb–Au 23.7 per nm² at 2.73–3.05 Å", "structure": {"cell_A": [[8.722, 0.0, 0.0], [0.0, 8.722, 0.0], [0.0, 0.0, 35.84]], "symbols": "Au Au Au Au Au Au Au Au Au Au Au Au Au Au Au Au Au Au Au Au Au Au Au Au Au Au Au Au Au Au Au Au Au Au Au Au Au Au Au Au Au Au Au Au Au Au Au Au Au Au Au Au Au Au Ir Ir Nb Ir Ir Ir Nb Ir Ir Ir Nb Ir Ir Ir Nb Ir Ir Ir Nb Ir Ir Ir Nb Ir Ir Ir Nb Ir Ir Ir Nb Ir Ir Ir Nb Ir Ir Ir Nb Ir Ir Ir Nb Ir Ir Ir Nb Ir Ir Ir Nb Ir Ir Ir Nb Ir Ir Ir Nb Ir", "substrate_atoms": 54, "positions_from_the_learned_potential_A": [[1.46, 1.45, 6.84], [0.0, 8.71, 8.87], [1.46, 1.46, 10.94], [0.0, 0.0, 13.08], [1.65, 1.25, 15.13], [8.7, 0.0, 17.29], [1.46, 4.35, 6.84], [0.0, 2.9, 8.87], [1.46, 4.36, 10.94], [0.03, 2.88, 12.97], [1.49, 4.15, 14.98], [0.69, 2.73, 17.32], [1.46, 7.26, 6.84], [0.0, 5.81, 8.87], [1.46, 7.27, 10.94], [8.71, 5.85, 12.96], [1.25, 7.06, 15.19], [7.96, 6.0, 17.33], [4.36, 1.45, 6.84], [2.91, 8.71, 8.87], [4.37, 1.46, 10.94], [2.88, 8.69, 12.94], [4.54, 1.46, 14.97], [2.72, 8.0, 17.34], [4.36, 4.35, 6.84], [2.91, 2.9, 8.87], [4.37, 4.36, 10.94], [2.99, 2.87, 13.01], [4.37, 4.38, 15.56], [3.48, 2.14, 17.34], [4.36, 7.26, 6.84], [2.91, 5.81, 8.87], [4.37, 7.27, 10.94], [2.88, 5.75, 13.05], [4.18, 7.32, 14.98], [2.03, 5.24, 17.38], [7.27, 1.45, 6.84], [5.82, 8.71, 8.87], [7.28, 1.46, 10.94], [5.84, 0.05, 12.95], [7.46, 1.66, 15.19], [5.95, 0.73, 17.34], [7.27, 4.35, 6.84], [5.82, 2.9, 8.87], [7.28, 4.36, 10.94], [5.87, 2.99, 13.04], [7.31, 4.56, 14.98], [6.6, 3.5, 17.36], [7.27, 7.26, 6.84], [5.82, 5.81, 8.87], [7.28, 7.27, 10.94], [5.74, 5.86, 13.03], [7.07, 7.47, 15.12], [5.18, 6.58, 17.34], [4.33, 4.36, 29.0], [1.72, 5.24, 29.0], [3.46, 6.11, 27.25], [2.59, 3.49, 27.18], [4.33, 4.37, 25.21], [1.71, 5.24, 25.21], [3.46, 6.12, 23.35], [2.58, 3.49, 23.29], [4.33, 4.36, 21.34], [1.7, 5.25, 21.33], [3.5, 6.11, 19.51], [2.57, 3.51, 19.47], [6.08, 0.88, 29.0], [3.46, 1.75, 29.0], [5.2, 2.62, 27.25], [4.33, 0.0, 27.18], [6.08, 0.88, 25.21], [3.46, 1.75, 25.21], [5.21, 2.62, 23.35], [4.33, 0.0, 23.29], [6.08, 0.87, 21.31], [3.45, 1.73, 21.33], [5.17, 2.61, 19.51], [4.33, 0.0, 19.44], [0.84, 2.62, 29.0], [6.95, 3.49, 29.0], [8.69, 4.37, 27.25], [7.82, 1.75, 27.18], [0.84, 2.62, 25.21], [6.95, 3.49, 25.21], [8.69, 4.37, 23.34], [7.82, 1.74, 23.29], [0.83, 2.61, 21.32], [6.96, 3.48, 21.33], [8.69, 4.36, 19.48], [7.8, 1.75, 19.39], [2.59, 7.85, 29.0], [8.7, 0.0, 29.0], [1.72, 0.88, 27.25], [0.84, 6.98, 27.18], [2.59, 7.86, 25.21], [8.69, 0.01, 25.21], [1.71, 0.87, 23.34], [0.84, 6.99, 23.29], [2.58, 7.86, 21.31], [8.69, 0.0, 21.28], [1.72, 0.92, 19.43], [0.87, 6.98, 19.4], [7.82, 6.11, 29.0], [5.21, 6.98, 29.0], [6.95, 7.86, 27.25], [6.08, 5.24, 27.18], [7.82, 6.11, 25.21], [5.2, 6.98, 25.21], [6.95, 7.86, 23.34], [6.08, 5.24, 23.29], [7.83, 6.11, 21.32], [5.22, 7.0, 21.33], [6.95, 7.81, 19.43], [6.09, 5.22, 19.47]], "relaxed_positions_A": [[1.46, 1.45, 6.84], [0.0, 8.71, 8.87], [1.46, 1.46, 10.94], [0.0, 0.0, 13.08], [1.67, 1.23, 15.1], [8.7, 0.0, 17.25], [1.46, 4.35, 6.84], [0.0, 2.9, 8.87], [1.46, 4.36, 10.94], [0.02, 2.87, 12.95], [1.47, 4.14, 14.94], [0.72, 2.72, 17.28], [1.46, 7.26, 6.84], [0.0, 5.81, 8.87], [1.46, 7.27, 10.94], [8.71, 5.86, 12.95], [1.23, 7.03, 15.17], [7.96, 6.01, 17.28], [4.36, 1.45, 6.84], [2.91, 8.71, 8.87], [4.37, 1.46, 10.94], [2.89, 8.68, 12.93], [4.55, 1.47, 14.93], [2.72, 7.98, 17.3], [4.36, 4.35, 6.84], [2.91, 2.9, 8.87], [4.37, 4.36, 10.94], [2.99, 2.87, 12.99], [4.35, 4.37, 15.72], [3.47, 2.1, 17.3], [4.36, 7.26, 6.84], [2.91, 5.81, 8.87], [4.37, 7.27, 10.94], [2.86, 5.73, 13.03], [4.16, 7.28, 14.93], [2.0, 5.25, 17.34], [7.27, 1.45, 6.84], [5.82, 8.71, 8.87], [7.28, 1.46, 10.94], [5.83, 0.05, 12.93], [7.47, 1.69, 15.18], [5.96, 0.75, 17.3], [7.27, 4.35, 6.84], [5.82, 2.9, 8.87], [7.28, 4.36, 10.94], [5.87, 3.0, 13.03], [7.27, 4.58, 14.94], [6.67, 3.49, 17.33], [7.27, 7.26, 6.84], [5.82, 5.81, 8.87], [7.28, 7.27, 10.94], [5.74, 5.86, 13.0], [7.04, 7.5, 15.1], [5.21, 6.63, 17.3], [4.34, 4.36, 28.98], [1.72, 5.23, 28.98], [3.47, 6.11, 27.22], [2.59, 3.49, 27.16], [4.34, 4.36, 25.19], [1.72, 5.24, 25.19], [3.46, 6.11, 23.31], [2.59, 3.49, 23.27], [4.34, 4.36, 21.31], [1.71, 5.24, 21.31], [3.51, 6.1, 19.45], [2.58, 3.51, 19.45], [6.09, 0.87, 28.98], [3.47, 1.75, 28.98], [5.21, 2.62, 27.22], [4.34, 0.0, 27.16], [6.08, 0.88, 25.19], [3.47, 1.75, 25.19], [5.21, 2.62, 23.31], [4.34, 0.0, 23.27], [6.09, 0.88, 21.28], [3.46, 1.74, 21.31], [5.17, 2.62, 19.45], [4.34, 0.0, 19.42], [0.85, 2.62, 28.98], [6.96, 3.49, 28.98], [8.7, 4.36, 27.22], [7.83, 1.75, 27.16], [0.85, 2.62, 25.19], [6.95, 3.49, 25.19], [8.7, 4.36, 23.3], [7.83, 1.74, 23.26], [0.84, 2.61, 21.31], [6.97, 3.48, 21.31], [8.7, 4.36, 19.44], [7.82, 1.75, 19.38], [2.6, 7.85, 28.98], [8.7, 0.0, 28.98], [1.72, 0.88, 27.22], [0.85, 6.98, 27.16], [2.59, 7.85, 25.19], [8.7, 0.0, 25.19], [1.72, 0.87, 23.3], [0.85, 6.99, 23.26], [2.59, 7.85, 21.28], [8.7, 0.0, 21.27], [1.73, 0.91, 19.4], [0.86, 6.98, 19.38], [7.83, 6.11, 28.98], [5.21, 6.98, 28.98], [6.96, 7.85, 27.22], [6.08, 5.23, 27.16], [7.83, 6.11, 25.19], [5.21, 6.98, 25.19], [6.96, 7.86, 23.3], [6.09, 5.24, 23.27], [7.84, 6.11, 21.31], [5.22, 6.99, 21.31], [6.95, 7.82, 19.4], [6.1, 5.22, 19.45]], "largest_force_eV_per_A": 0.014}, "run_times": ["structure search with the learned potential PET-MAD and D3 (114 atoms): 175 s on 16 vCPUs (AMD EPYC).", "r²SCAN+rVV10 relaxation of a slab in our DFT code, 5 runs (54 to 114 atoms): 66 to 288 s each on 16 vCPUs (AMD EPYC, Intel Xeon).", "r²SCAN+rVV10 single point of a slab in our DFT code, 5 runs (54 to 114 atoms): 51 to 422 s each on 16 vCPUs (AMD EPYC, Intel Xeon)."]}